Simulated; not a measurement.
{"capacitor": "A film of wurtzite Al₀.₆₇Sc₀.₃₃N (0001), 8 cation planes thick, at the polar bulk's lattice, between NbO₂-ended SrNbO₃(001) electrodes", "model": "It's a periodic stack at 0 K, which starts as one domain with abrupt, coherent interfaces, though the search may move their outermost anions. One slab of the electrode joins the film's top to the next image's bottom, which shorts the capacitor. The cell's area is 82.9 Å², each plane has 9 of the film's cations, and the electrodes are strained onto it. The alloy is one ordered arrangement, with the same composition in every layer, and its rarer cations in zigzag chains of neighbours across the film, so its gap can differ from a random alloy's. Unless a change is named, the film starts stoichiometric, in whole bilayers. Polarisation is counted from the flat, layered form's, so it points to the metal-polar face.", "method": "Plane-wave PAW DFT in VASP 6.6.1 at 520 eV, with 3 irreducible k-points, Gaussian smearing of 0.15 eV and no spin. For each face the learned potential PET-MAD proposed structures, from a basin-hopping search of the registry and the outermost atoms' places, at one orientation of the electrode. Where it found several low ones, they were ranked by three DFT steps each, in a film of 6 cation planes whose middle was held as in the bulk. The whole stack's atoms and its third cell vector were then relaxed in r²SCAN+rVV10, with PET-MAD proposing the steps. Every other method is a single point on that structure. A barrier is the distance from the Fermi level to the film's band edge, extrapolated to its outermost cations along the straight line of the electrostatic potential at its middle's atoms, whose slope is the field. In a polar (001) fluorite that line is fitted with a tail from each face, which falls to 31% a plane, so its field is the one that the middle would have without the faces' distortions. r²SCAN+rVV10's edges are those of a crystal that repeats the film's middle, on a Γ-centred mesh and without spin–orbit coupling. Each other method's edges are those, moved by its difference from r²SCAN+rVV10 in the bulk. r²SCAN+rVV10, PBEsol, LDA and RPBE, whose gaps are too small, are each self-consistent in the whole stack. The values with HSE06's edges keep r²SCAN+rVV10's potential and Fermi level in the stack. The polarisation is the Berry phase of the crystal that repeats the middle, and the displacement field adds the electrons' response to the film's field, by PBEsol's optical permittivity. A layer's offset is null where it lacks a fifth or more of the bulk's anions. A contact is a pair within 1.2 times the sum of its covalent radii, and isn't a bond where anions lie between two metals.", "known_errors": "These ideal interfaces miss our marks against measured ones, which are rough, oxidised and full of defects. Our 52 barriers with HSE06's edges are a mean of 0.6 eV (28%) off, counting three that we couldn't calculate as wholly wrong, and their changes between electrodes 0.47 eV (94%), with 71% of signs right. In GaN the Fermi level always came out too near the valence band, by up to 1.2 eV. In our own tests, HSE06 in the whole stack differed from its edges alone by a mean of 0.15 eV, and by up to 0.7 (25%). An electrode twice as thick moved two stacks' barriers by up to 0.07 eV (3%), and Quantum ESPRESSO matched VASP's PBEsol barriers to a mean of 0.01 eV (under 1%). The barriers' changes on switching also miss our mark. Eight are a mean of 0.7 eV (130%) from measured ones, which is worse than guessing no change. SrRuO₃'s screening length on BaTiO₃ is 2.1 and 3.4 times two measured ones. An electrode twice as thick moved two stacks' changes by 0.05 eV (14 and 10%). Faces of nearly the same energy can have very different barriers, and the search can miss a lower one. Between HfO₂, Hf₀.₅Zr₀.₅O₂ and ZrO₂ on one electrode, beyond the usual shift between those films, 30% of the barriers differed by over 0.25 eV (14% of their mean), and the worst by 2.5 eV, which can reverse the change on switching. So such a difference may come from the face that was found, and not from the film or electrode.", "numerical_checks": "The relaxation took 6 DFT points, and left a largest force of 0.015 eV/Å. A single point with spin ended with moments of up to 0.29 µB, on Nb, and an energy 0.029 eV a cell lower.", "doubts": ["Some of these results are doubtful; see the notes after them."], "the_film's_bulk": {"lattice": "stress-free", "atoms_in_its_cell": 12, "that_cell's_r²SCAN+rVV10_edges_A": [5.636, 5.657, 4.96], "angles_deg": [90.0, 90.0, 119.9], "gaps_eV": {"r²SCAN+rVV10": 3.28, "PBEsol": 2.8, "LDA": 2.75, "RPBE": 2.94, "TASK": 3.93, "HSE06": 4.2}, "the_polar_phase's_r²SCAN+rVV10_polarisation_across_the_film_uC_per_cm2": 106.3, "its_PBEsol_optical_permittivity": 5.7}, "the_electrodes": {"crystal": "cubic perovskite SrNbO₃", "face": "NbO₂-ended SrNbO₃(001)", "r²SCAN+rVV10_bulk_a_b_c_A": [4.026, 4.026, 4.026], "principal_strains_to_fit_the_film_percent": [3.4, -1.0], "atomic_planes": 7, "atoms_in_its_first_plane": {"Nb": 5, "O": 10}}, "polarised_upwards": {"outcome": "Its middle is no longer one crystal: its layers differ, or its cells side by side do, as in domains. So no barrier or polarisation is given.", "between_the_outermost_cation_planes_A": 17.08, "r²SCAN+rVV10_cation_planes_from_the_bottom": {"height_A": [0.0, 2.44, 4.9, 7.35, 9.8, 12.26, 14.69, 17.08], "cations'_offset_above_their_layer's_anions_A": [0.42, 0.44, 0.44, 0.43, 0.43, 0.44, 0.42, 0.4], "that_offset_in_the_bulk_A": [0.5, 0.5, 0.5, 0.5, 0.5, 0.5, 0.5, 0.5], "states_at_the_Fermi_level_per_eV_and_cation": [0.015, 0.00091, 9.6e-05, 3.6e-05, 0.00011, 0.00075, 0.005, 0.037], "cations'_mean_Bader_charge_e": [2.22, 2.23, 2.22, 2.23, 2.23, 2.22, 2.22, 2.17]}, "r²SCAN+rVV10_interfaces": {"bottom": {"outermost_cations_to_the_electrode's_first_plane_A": 2.77, "that_plane's_buckling_A": 0.68, "outermost_non-metals'_heights_beyond_those_cations_A": {"N": [-0.07, -0.06, 0.24, 0.25, 0.61, 0.65, 0.65, 0.77, 0.77]}, "contacts_from_the_film_to_the_electrode": [{"pair": "N–Nb", "per_nm2": 6.0, "shortest_and_mean_A": [2.0, 2.04]}, {"pair": "Sc–O", "per_nm2": 2.4, "shortest_and_mean_A": [2.4, 2.4]}, {"pair": "Al–Nb", "per_nm2": 9.6, "shortest_and_mean_A": [2.96, 3.21]}, {"pair": "Sc–Nb", "per_nm2": 8.4, "shortest_and_mean_A": [3.02, 3.41]}], "Bader_charge_of_the_electrode's_nearer_half_e_per_nm2": 2.05, "outermost_non-metals'_mean_Bader_charges_e": {"N": -2.04}, "search": "PET-MAD relaxed 192 structures, and DFT tried 4. In J/m² over the chosen one they had 0.00, 0.07, 0.13, 0.13 in r²SCAN+rVV10, roughly, and 0.00, 0.09, 0.13, 0.22 on PET-MAD."}, "top": {"outermost_cations_to_the_electrode's_first_plane_A": 2.06, "that_plane's_buckling_A": 0.3, "outermost_non-metals'_heights_beyond_those_cations_A": {"N": [-0.58, -0.58, -0.53, -0.52, -0.32, -0.31, -0.3, -0.3, -0.15]}, "contacts_from_the_film_to_the_electrode": [{"pair": "Al–O", "per_nm2": 4.8, "shortest_and_mean_A": [1.86, 1.88]}, {"pair": "Sc–O", "per_nm2": 4.8, "shortest_and_mean_A": [2.19, 2.27]}, {"pair": "N–Nb", "per_nm2": 6.0, "shortest_and_mean_A": [2.3, 2.46]}, {"pair": "Al–Nb", "per_nm2": 12.1, "shortest_and_mean_A": [2.59, 2.85]}, {"pair": "Sc–Nb", "per_nm2": 8.4, "shortest_and_mean_A": [2.63, 3.08]}, {"pair": "Sc–Sr", "per_nm2": 1.2, "shortest_and_mean_A": [3.94, 3.94]}], "Bader_charge_of_the_electrode's_nearer_half_e_per_nm2": -3.21, "outermost_non-metals'_mean_Bader_charges_e": {"N": -2.22}, "search": "PET-MAD relaxed 192 structures, and DFT tried 4. In J/m² over the chosen one they had 0.00, 0.00, 0.05, 0.01 in r²SCAN+rVV10, roughly, and -0.02, 0.00, 0.01, 0.03 on PET-MAD."}}, "r²SCAN+rVV10_structure": {"formula": "Sc24N72Al48Nb20O55Sr15", "cell_A": [[5.636, 0.0, 0.0], [-2.818, 14.715, 0.0], [1.082, -4.898, 33.794]], "only_these_atoms_are_printed": "those from 0.7 Å inside the outermost cations' planes to 3.7 Å outside", "atoms_x_y_z_A": "O 3.03 12.23 -3.15; O 0.21 12.29 -3.15; O 0.31 6.39 -2.95; O 0.32 3.41 -2.95; O 3.16 6.34 -2.88; O 3.16 3.46 -2.87; O 3.08 0.47 -2.79; O 3.08 9.34 -2.77; Nb 4.60 4.90 -2.70; Nb 1.63 13.67 -2.67; Nb -1.18 10.85 -2.67; Nb 1.73 7.75 -2.52; Nb 1.74 2.06 -2.50; O 0.25 9.42 -2.48; O 0.25 0.39 -2.48; N -1.11 11.51 -0.77; N 1.71 13.01 -0.77; N 1.69 2.92 -0.65; N 1.69 6.88 -0.65; N -0.84 4.90 -0.61; N 4.52 1.78 -0.25; N -1.11 8.02 -0.24; Sc 2.64 4.90 -0.24; Sc 5.58 0.11 -0.11; Sc -0.06 9.69 -0.11; Al -0.07 13.00 -0.01; Al 2.75 11.52 -0.01; Al -0.09 3.22 0.02; Al -0.09 6.59 0.02; N -0.84 14.68 0.06; N 1.97 9.85 0.07; Al 2.80 1.61 0.22; Al 2.80 8.19 0.22; N 2.52 5.07 16.50; N -0.31 9.64 16.50; N 2.85 11.64 16.55; N 0.02 3.08 16.56; N 0.10 12.78 16.76; Al 1.76 3.43 16.77; N 2.90 1.92 16.77; N 0.04 6.55 16.78; N 2.85 8.17 16.78; Al -1.06 11.27 16.85; N 5.49 0.00 16.93; Sc 1.66 9.99 16.95; Sc 4.49 4.74 16.96; Al 1.89 13.03 17.18; Al -0.94 8.07 17.19; Al 4.69 1.69 17.19; Al 1.88 6.65 17.19; Sc -0.80 14.70 17.44; O 1.72 13.08 19.04; O 1.84 7.04 19.04; O -0.98 7.69 19.04; O 4.50 1.63 19.05; O 1.30 10.20 19.10; O 4.12 4.53 19.10; Nb 0.05 11.81 19.12; Nb 2.84 2.93 19.12; Nb 2.88 8.88 19.13; Nb 0.06 5.85 19.13; O -1.55 10.43 19.15; O 1.26 4.30 19.15; Nb 0.08 0.01 19.22; O -1.14 13.39 19.33; O 1.64 1.35 19.33"}}, "notes_on_the_results": {"doubts": ["In this stack, the film didn't keep its starting state throughout. Its middle is no longer one crystal: its layers differ, or its cells side by side do, as in domains. So no barrier or polarisation is given."]}, "run_times": ["r²SCAN+rVV10 relaxation of the film's bulk crystal in VASP (12 atoms): 1,844 s on 32 vCPUs (AMD EPYC).", "r²SCAN+rVV10, PBEsol, LDA, RPBE, TASK band edges of the film's bulk crystal in VASP (12 atoms): 82 s on 32 vCPUs (Intel Xeon).", "HSE06 band edges of the film's bulk crystal in VASP (12 atoms): 927 s on 32 vCPUs (AMD EPYC).", "r²SCAN+rVV10 Berry phases and PBEsol optical permittivity of the film's bulk crystal in VASP (12 atoms): 672 s on 32 vCPUs (AMD EPYC).", "r²SCAN+rVV10 relaxation of an electrode's bulk crystal in VASP (5 atoms): 493 s on 16 vCPUs (AMD EPYC).", "search for an interface's structure with the learned potential PET-MAD, 2 runs (162 atoms): 811 to 1,280 s each on 32 vCPUs (AMD EPYC).", "first relaxation of a capacitor with the learned potential PET-MAD, 8 runs (198 to 234 atoms): 28 to 103 s each on 8 vCPUs (AMD EPYC, Intel Xeon).", "r²SCAN+rVV10 relaxation of a capacitor in VASP, with steps from PET-MAD, 8 runs (198 to 234 atoms): 3,765 to 10,467 s each on 32 vCPUs (AMD EPYC, Intel Xeon).", "r²SCAN+rVV10 single point of a capacitor in VASP, with Bader charges by critic2 (234 atoms): 4,479 s on 32 vCPUs (AMD EPYC).", "PBEsol, LDA, RPBE single points of a capacitor in VASP (234 atoms): 1,959 s on 32 vCPUs (Intel Xeon).", "PBEsol single point of a capacitor in VASP (234 atoms): 1,878 s on 32 vCPUs (Intel Xeon).", "r²SCAN+rVV10 single point of a capacitor with spin in VASP (234 atoms): 6,125 s on 32 vCPUs (AMD EPYC).", "TASK single point of a capacitor in VASP (234 atoms): 4,269 s on 32 vCPUs (AMD EPYC).", "r²SCAN+rVV10 band edges and Berry phase of a crystal that repeats the film's middle in VASP (12 atoms): 76 s on 32 vCPUs (Intel Xeon)."]}